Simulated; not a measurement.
{"molecule": "MoOF4", "what": "The cross section and rate for the ionisation of tetrafluorooxomolybdenum by electrons, with its polarisability, in the gas", "formula": "F4MoO", "about": "Each species is calculated as one molecule in vacuum, in its lowest form found. Molecules are chosen to fill series, and some have never been made.", "series": ["The ions of MOF4, in the gas", "The ions of Mo(O)X4, in the gas", "The ions of MoOFₙ, in the gas"], "method": {"structure": "The lowest form found of the neutral, a singlet, from starts that the learned potential OrbMol-v2 proposed. It was relaxed in ωB97X-D3(BJ), in PySCF.", "cross_section": "The binary-encounter-Bethe (BEB) model of Kim and Rudd (Phys. Rev. A 50, 3954), a formula with no fitted constant, on the binding and kinetic energies of Hartree–Fock orbitals from PySCF 2.15.1. Those are in def2-TZVP. The level with the largest share (100%) of the orbital that ωB97X-D3(BJ)'s ion lacks is moved to ωB97M-V's vertical ionisation energy, as is any that lies above that, and the others keep Hartree–Fock's energies, which are often too deep. The rates depend strongly on those levels, so they're rougher than the peak. It's the total over all the ions that a collision gives, but leaves out excitation followed by autoionisation. Orbitals of like energies are listed together. Atoms beyond Ne have that basis uncontracted, and SBKJC core potentials, after Huo and Kim (Chem. Phys. Lett. 319, 576). Ionisation from those cores is left out.", "on_G₀W₀'s_levels": "The same sum, on ωB97X-D3(BJ)'s orbitals in that basis, with their binding energies from PySCF's G₀W₀ (density-fitted, by analytic continuation), and with no level moved. Each estimates a band of the photoelectron spectrum, without spin–orbit coupling, though beyond about 20 eV a real band often breaks up into satellites. Levels that DFT puts deeper than 40 eV only keep DFT's energies, and are marked so. A level's make-up is Löwdin's, in the free atoms' orbitals.", "dipole_and_polarisability": "ωB97M-V without its VV10 term, in PySCF, with all electrons in x2c-TZVPPall and diffuse functions. The polarisability is the electronic part alone, from the dipole in small static fields."}, "checks_against_measurements": ["On 1 measured peak cross section of a transition metal's compound, BEB on Hartree–Fock's levels is off by 0.30 Å² (2.0%), but that is too few to judge. BEB on G₀W₀'s levels is off by 9.7%.", "The rates, and the cross sections away from the peak, aren't checked.", "On 23 measured first photoelectron bands of transition metals' compounds (mostly closed shells), G₀W₀ is off by a mean of 0.25 eV (2.6%) and at most 0.7 eV, which passes the limit of 5% that was set beforehand. Their deeper levels aren't checked.", "On 16 measured polarisabilities (of hydrides, halides, three metallocenes and OsO4), ωB97M-V is off by a mean of 0.31 Å³ (3.6%), which passes the limit of 6% that was set beforehand, as do its trends. It had no case like this one, so this counts as unchecked."], "vertical_ionisation_energy_eV": {"ωB97M-V": 14.38, "PBE0-D3(BJ)": 14.12, "r²SCAN-D4": 13.75, "B2GP-PLYP-D3(BJ)": 14.68, "CCSD(T)": 14.59}, "Hartree–Fock_orbitals_[binding_eV,kinetic_eV,electrons]": [[16.7, 70.5, 4, "moved to the ionisation energy"], [17.6, 91.5, 2], [17.7, 75.3, 2], [18.4, 86.3, 6], [18.8, 83.2, 4], [19.5, 78.2, 2], [20.9, 71.0, 8], [21.7, 78.2, 2], [36.8, 84.4, 2], [43.1, 108.5, 4], [44.1, 104.7, 4], [59.0, 51.1, 6], [90.4, 33.4, 2], [563.6, 794.7, 2], [716.7, 1013.4, 8]], "BEB_cross_section_Å²": {"15 eV": 0.0403, "20 eV": 0.599, "30 eV": 3.01, "50 eV": 5.86, "70 eV": 7.2, "100 eV": 7.95, "200 eV": 7.55, "500 eV": 5.11, "1000 eV": 3.28}, "its_peak": {"eV": 123, "Å²": 8.06}, "BEB_rate_coefficient_for_Maxwellian_electrons_m³_per_s": {"kT = 2 eV": {"value": 1.2e-17, "with_the_methods'_highest_and_lowest_ionisation_energies": [1.1e-17, 1.6e-17]}, "kT = 3 eV": {"value": 2.3e-16, "with_the_methods'_highest_and_lowest_ionisation_energies": [2.2e-16, 2.7e-16]}, "kT = 5 eV": {"value": 3.1e-15, "with_the_methods'_highest_and_lowest_ionisation_energies": [3e-15, 3.3e-15]}, "kT = 10 eV": {"value": 2.8e-14, "with_the_methods'_highest_and_lowest_ionisation_energies": [2.8e-14, 3e-14]}}, "on_G₀W₀'s_levels": {"G₀W₀_levels_[binding_eV,kinetic_eV,electrons,make-up]": [[14.6, 77.5, 4, "50% O 2p, 46% F 2p"], [14.9, 94.2, 2, "100% F 2p"], [15.3, 78.4, 2, "47% O 2p, 43% F 2p"], [15.7, 87.7, 6, "97% F 2p"], [16.1, 84.3, 4, "93% F 2p"], [16.8, 78.6, 2, "82% F 2p"], [18.0, 66.8, 6, "55% F 2p, 31% Mo 4d"], [18.1, 74.5, 2, "59% F 2p, 20% Mo 4d"], [18.7, 79.4, 2, "72% F 2p, 21% Mo 4d"], [30.7, 85.8, 2, "80% O 2s"], [36.9, 109.1, 6, "91% F 2s"], [37.4, 104.7, 2, "86% F 2s"], [51.7, 50.5, 6, "94% Mo 4p", "DFT's"], [78.7, 33.4, 2, "96% Mo 4s", "DFT's"], [526.2, 793.8, 2, "100% O 1s", "DFT's"], [674.8, 1012.9, 8, "100% F 1s", "DFT's"]], "BEB_cross_section_Å²": {"15 eV": 0.0243, "20 eV": 1.35, "30 eV": 4.36, "50 eV": 7.63, "70 eV": 9.08, "100 eV": 9.81, "200 eV": 9.07, "500 eV": 6.03, "1000 eV": 3.85}, "its_peak": {"eV": 114, "Å²": 9.86}, "BEB_rate_coefficient_for_Maxwellian_electrons_m³_per_s": {"kT = 2 eV": 2.4e-17, "kT = 3 eV": 4.3e-16, "kT = 5 eV": 5.1e-15, "kT = 10 eV": 4.1e-14}, "agreement": "Its first level, at 14.64 eV, is 2% above ωB97M-V's vertical ionisation energy. Its peak is 22% above that on Hartree–Fock's levels, and its rate at kT = 3 eV is 84% above theirs."}, "in_ωB97M-V": {"dipole_moment_D": 0.24, "mean_polarisability_Å³": 6.5}, "atoms_in_ωB97X-D3(BJ)_Å": "Mo 0.000 0.000 0.000; O 0.064 -0.916 -1.349; F -1.023 -0.952 1.190; F 1.435 -0.524 1.016; F 0.985 1.501 -0.381; F -1.473 1.074 -0.207", "run_times": ["ωB97X-D3(BJ) relaxations of a neutral species, with its vibrations, and its single points in four functionals and with spin–orbit coupling, and its ions at that structure, its Hartree–Fock orbitals and its dipole in small fields, in PySCF (6 atoms): 498 s on 4 vCPUs (AMD EPYC).", "ωB97X-D3(BJ) single points of a neutral and its cation, with the neutral's Hartree–Fock orbitals and G0W0 levels, in PySCF (6 atoms): 47 s on 4 vCPUs (Intel Xeon)."]}